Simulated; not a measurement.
{"formula": "(H3O)SbBr6·2H2O", "space_group": "P2_1/c", "property": "relaxed structure and formation energy", "method": {"name": "r²SCAN+rVV10", "program": "dft", "known_error": "On molecular and organic crystals with hydrogen in our tests, none with a Hubbard U, it put 14 formation energies 0.1 eV per atom below their measured enthalpies, and made volumes 5% too small, on average. Its competing phases and elements may have used any of our builds. Put on one zero, their energies agreed within 0.13 meV per atom in nine of ten, but about one magnetic run in fifty ended in another state."}, "notes": ["The values with spin–orbit coupling rest on a further run, with no atom moved. All the others leave it out.", "The hull is built from a list of measured and predicted phases of these elements, in the same method. Most of those were relaxed by a learned potential and then loosely by DFT, which in a few left the potential's cell as it was.", "The formation energy leaves out zero-point energy, which matters with so much hydrogen.", "The cohesive energy is relative to free atoms, and not to free molecules.", "A label such as O1 counts that element's sites, in the structure's order.", "Our list of phases has no other structure of this formula, so none was compared."], "caution": "Some of these results are doubtful; see the notes after them.", "structure": {"cell": {"a": 6.971, "b": 13.565, "c": 12.636, "beta": 92.81}, "sites": [["Sb", "4e", 0.1905, 0.1361, 0.3099], ["O", "4e", 0.2203, 0.7297, 0.9657], ["O", "4e", 0.3415, 0.6067, 0.5103], ["O", "4e", 0.3629, 0.0419, 0.8742], ["H", "4e", 0.086, 0.7335, 0.942], ["H", "4e", 0.2266, 0.6802, 0.0217], ["H", "4e", 0.2461, 0.0797, 0.8582], ["H", "4e", 0.2935, 0.6811, 0.4916], ["H", "4e", 0.3385, 0.5596, 0.4501], ["H", "4e", 0.4159, 0.0283, 0.8055], ["H", "4e", 0.4629, 0.5981, 0.5542], ["Br", "4e", 0.0017, 0.1998, 0.7833], ["Br", "4e", 0.1154, 0.5489, 0.1312], ["Br", "4e", 0.0964, 0.0815, 0.1178], ["Br", "4e", 0.2838, 0.1883, 0.5008], ["Br", "4e", 0.3785, 0.5262, 0.8404], ["Br", "4e", 0.493, 0.2209, 0.2453]], "relaxed_in": "r²SCAN+rVV10", "before_relaxation": {"source": "a calculated one from the Materials Project", "space_group": "P2_1/c", "cell": {"a": 7.225, "b": 13.75, "c": 13.036, "beta": 94.78}, "sites": [["Sb", "4e", 0.1944, 0.1321, 0.307], ["O", "4e", 0.2229, 0.7246, 0.9746], ["O", "4e", 0.3549, 0.6133, 0.5047], ["O", "4e", 0.3592, 0.0407, 0.8738], ["H", "4e", 0.0982, 0.7226, 0.9384], ["H", "4e", 0.2227, 0.6768, 0.0318], ["H", "4e", 0.2425, 0.0765, 0.858], ["H", "4e", 0.2974, 0.6875, 0.4921], ["H", "4e", 0.3438, 0.5641, 0.4476], ["H", "4e", 0.4061, 0.0268, 0.8062], ["H", "4e", 0.4697, 0.6014, 0.5525], ["Br", "4e", 0.0007, 0.2073, 0.7741], ["Br", "4e", 0.1012, 0.5428, 0.1381], ["Br", "4e", 0.1054, 0.0762, 0.1173], ["Br", "4e", 0.2767, 0.1874, 0.4958], ["Br", "4e", 0.3883, 0.5264, 0.8413], ["Br", "4e", 0.4873, 0.2206, 0.2501]]}}, "values": {"formation_energy_eV_per_atom": -0.809, "energy_above_hull_meV_per_atom": 0, "cohesive_energy_eV_per_atom": 2.96, "band_gap_eV": 1.3, "gap_is_direct": true, "least_direct_gap_eV": 1.3, "density_g_per_cm3": 3.65, "volume_Å3_per_atom": 17.55, "magnetic_order": "none", "formation_energy_with_spin_orbit_eV_per_atom": -0.808, "band_gap_with_spin_orbit_eV": 1.28, "least_direct_gap_with_spin_orbit_eV": 1.28, "dimensions_of_bonding": 0, "is_polar": false, "nearest_neighbours_Å": {"O–H": 0.97, "H–Br": 2.39, "Sb–Br": 2.57}, "neighbours": {"Sb": "6 Br at 2.57 to 2.60 Å [SbBr₆ octahedron]", "O1": "3 H (2 at 0.97 and 1 at 1.35 Å)", "O2": "3 H (1 at 0.99, 1 at 1.00 and 1 at 1.09 Å)", "O3": "2 H at 0.97 and 0.98 Å (105° apart)", "H1": "1 O at 0.97 Å, facing 1 Br at 2.78 Å (O–H···Br 143°)", "H2 and H6": "1 O at 0.97 to 0.98 Å, facing 1 Br at 2.39 to 2.41 Å (O–H···Br 157 to 163°)", "H3": "1 O at 0.97 Å, facing 1 Br at 2.51 Å (O–H···Br 165°)", "H4": "2 O at 1.09 and 1.35 Å (175° apart)", "H5 and H7": "1 O at 0.99 to 1.00 Å, facing 1 O at 1.66 to 1.69 Å (O–H···O 159 to 164°)", "Br1, Br2 and Br5": "1 H at 2.39 to 2.51 Å (bonded to another atom) and 1 Sb at 2.58 to 2.60 Å", "Br3, Br4 and Br6": "1 Sb at 2.57 to 2.59 Å"}, "lowest_mixture_of_other_formulas": [{"formula": "SbO2H5Br6", "space_group": "C2/c", "share_of_atoms": 0.79, "formation_energy_eV_per_atom": -0.74, "structure_is_by_analogy": true}, {"formula": "(H3O)Br·3H2O", "space_group": "P2_1", "share_of_atoms": 0.202, "formation_energy_eV_per_atom": -0.999, "structure_is_from": "the Materials Project"}, {"formula": "Sb2O5", "space_group": "C2/c", "share_of_atoms": 0.008, "formation_energy_eV_per_atom": -1.493}], "energy_above_that_mixture_meV_per_atom": -10}, "notes_on_the_results": {"notes": ["DFT reaches this structure both by itself and after a learned potential has taken the relaxation's first steps. No distortion of lower symmetry was looked for, except any that an order of spins or orbitals brings, so the crystal may be unstable against one.", "The strongest bonds, judged by their lengths, form separate SbBr₆, H₅O₂ and H₂O groups, and the shortest contact between those is O–H at 1.66 Å. Between atoms other than H it is O–O at 2.62 Å.", "The formation energy is relative to rhombohedral Sb, O₂ molecules, H₂ molecules and solid Br₂.", "The relaxed crystal is itself among the listed phases, one from the Materials Project, and the Materials Project or the COD lists a sample in its space group.", "No moments survive from a start with parallel spins.", "The band gap is direct, at Γ.", "In our tests on crystals of molecules, so narrow a gap in r²SCAN+rVV10 was typically 25 to 40% narrower than HSE06's, which may itself be too narrow."]}, "run_times": {"relaxation_and_ground_state": ["The learned potential PET-MAD, first guess at the structure, which DFT may not use (68 atoms): 15 s on 4 vCPUs (AMD EPYC).", "r²SCAN+rVV10 single point, 3 runs (68 atoms): from 11 s (6 k-points) to 30 s (8 k-points, spin-polarised) on 16 vCPUs (Intel Xeon), summing to 62 s.", "r²SCAN+rVV10 relaxation, 4 runs (68 atoms): from 14 s (6 k-points, 5 steps) to 93 s (8 k-points, 12 steps) on 16 vCPUs (Intel Xeon), summing to 2.8 min.", "r²SCAN+rVV10 single point with band energies, 2 runs (68 atoms, 8 k-points): 22 s (bands at 7 k-points) and 96 s (bands at 68 k-points) on 16 vCPUs (Intel Xeon).", "r²SCAN+rVV10+SOC single point with band energies (68 atoms, 6 k-points, bands at 13 k-points): 42 s on 16 vCPUs (Intel Xeon).", "Together these used 1.7 vCPU-hours."]}}